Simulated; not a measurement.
{"formula": "Zr6Co5Ir", "space_group": "Cmmm", "property": "magnetocrystalline anisotropy and orbital moments", "method": {"name": "r²SCAN with spin–orbit coupling, in the projected form, by second variation, summed by tetrahedra", "program": "dft", "known_error": "On 20 ferromagnetic metals in our tests, given their measured structures and orders, it had the measured easy direction for 16 and the anisotropy constant within a factor of two for 10, but another order can reverse its sign. r²SCAN has no unique form for spins that can tilt. On 60 random magnets with small cells, in the DFT code but with smearing, older PAW data and coarser k-meshes, the spin–orbit part in its multicollinear form, which we trust less, differed from the projected form's by a median of 21%, and had the other sign for 6. In the projected form, second variation came within 10% of self-consistent runs for 56 of the 58 of those that had both."}, "notes": ["The anisotropy field is 2K/M, the magnetic hardness is √(K/μ₀M²), and the bound on the energy product is for a coercivity as large as that field.", "With so heavy an element, second variation can be a third off a self-consistent result.", "The anisotropy is for 0 K, and includes the dipolar energy. We haven't tested the orbital moments against measurements.", "An element's sites are numbered as they come in the structure.", "The remaining notes are on the crystal's structure and ground state.", "r²SCAN can give a metal moments that are too large, or that the real one lacks, and can choose the wrong order."], "values": {"anisotropy_constant_MJ_per_m3": 0.31, "anisotropy_energy_meV_per_magnetic_atom": 0.078, "easy_axis": "b", "hard_axis": "c", "direction_is_clear_of_the_k_point_error": true, "anisotropy_field_T": 2.3, "magnetic_hardness_parameter": 1.84, "bound_on_the_energy_product_kJ_per_m3": 23, "spin_magnetisation_T": 0.34, "orbital_moments_μB": {"spins along b": {"Zr1": -0.028, "Zr2": -0.01, "Co1": 0.054, "Co2": 0.056, "Co3": 0.054, "Ir": 0.033}, "spins along a": {"Zr1": -0.007, "Zr2": -0.018, "Co1": 0.049, "Co2": 0.057, "Co3": 0.054, "Ir": 0.033}}}, "structure": {"cell": {"a": 4.559, "b": 13.694, "c": 6.459}, "sites": [["Zr", "4k", 0, 0, 0.2457], ["Zr", "8n", 0, 0.3315, 0.2483], ["Co", "2b", 0.5, 0, 0], ["Co", "4i", 0, 0.1651, 0], ["Co", "4j", 0, 0.1668, 0.5], ["Ir", "2c", 0.5, 0, 0.5]], "relaxed_in": "r²SCAN", "starting_structure": "a calculated one from the Alexandria database"}, "ground_state": {"method": "r²SCAN", "program": "dft", "energy_above_hull_meV_per_atom": 0, "magnetic_order": "ferromagnetic"}, "notes_on_the_results": {"notes": ["Spin–orbit coupling is added to the collinear state by second variation. In r²SCAN the spin moments within atomic spheres are Zr1 −0.13, Zr2 −0.15, Co1 1.58, Co2 1.54, Co3 1.60, Ir 0.20 μB.", "The easiest direction is b. Spins along a cost 0.078 meV per magnetic atom more, and along c, the hardest, 0.128. The barrier between the first two is K = 0.309 MJ/m³, to within about 0.038 from the k-points and how they are summed.", "In meV per magnetic atom, the energy along a less that along b is made of +0.078 from spin–orbit coupling in second variation with smearing, +0.000 from removing the smearing and +0.000 from the dipolar fields between the atoms (without a sample's shape). Half the change in each element's spin–orbit energy is Zr −0.017, Co +0.002, Ir +0.085. That splits what two elements cause together equally between them, and would add up to the first part if second order were exact.", "Orbital moments are means over a site's atoms, projected on orthogonalised (Löwdin) atomic orbitals, in second variation, and positive where parallel to the atom's spin.", "The dipolar part is summed over the spin density of the run without spin–orbit coupling. It leaves out each atom's field on itself, taking an atom to be all the points that lie nearest to it.", "In its projected form, r²SCAN sees the spin density only along the direction that is being tested, so a tilt of the spins away from that direction has no exchange field.", "The finest k-mesh has 2,400 points. The directions' energies are summed on it by tetrahedra, which have no smearing but converge more slowly with the k-mesh. The density, the spin and orbital moments and the elements' shares have a Gaussian smearing of 0.1 eV. The PAW data and the cutoff, of 627 eV, are the defaults of the DFT code."]}, "run_times": {"this_property": ["r²SCAN single point (12 atoms, 300 k-points, spin-polarised): 87 s on 8 vCPUs (Intel Xeon).", "NumPy and SciPy, dipolar sum over the spin density: 12 s on 8 vCPUs (Intel Xeon).", "r²SCAN single point with force-theorem magnetic anisotropy, continued from the converged state (12 atoms, 300 k-points, 2,400-point k-mesh for the non-self-consistent bands, spin-polarised): 15 min on 8 vCPUs (Intel Xeon).", "Together these used 2.2 vCPU-hours."]}}